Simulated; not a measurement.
{"formula": "Ca2Ge3O8", "space_group": "C2/m", "property": "band gap", "method": {"name": "HSE06, without phonons or spin–orbit coupling, but for the values that name the coupling", "program": "dft"}, "notes": ["HSE06's band edges were sought on its k-mesh, at points where the ground state's bands lie at or near their edges, and where its own levels pointed to a narrower gap. So a place that symmetry doesn't fix is usually taken from those bands, and is only rough.", "Coordinates of k are in the reciprocal axes of the conventional cell."], "structure": {"cell": {"a": 11.14, "b": 5.88, "c": 4.92, "beta": 110.15}, "sites": [["Ca", "4i", 0.2771, 0, 0.8355], ["Ge", "2a", 0, 0, 0], ["Ge", "4h", 0, 0.2641, 0.5], ["O", "4i", 0.0972, 0, 0.4031], ["O", "4i", 0.3949, 0, 0.5389], ["O", "8j", 0.0983, 0.2205, 0.8898]], "relaxed_in": "r²SCAN", "starting_structure": "a calculated one from the Open Quantum Materials Database"}, "values": {"band_gap_eV": 5.06, "gap_type": "indirect", "valence_top_at": "near k = (0.03, 0.51, −0.24)", "conduction_bottom_at": "Γ", "least_direct_gap_eV": 5.38, "least_direct_gap_at": "Γ", "band_gap_with_spin_orbit_eV": 5.06}, "ground_state": {"method": "r²SCAN", "program": "dft", "energy_above_hull_meV_per_atom": 18, "band_gap_eV": 3.89, "magnetic_order": "none"}, "notes_on_the_results": {"notes": ["Spin–orbit coupling doesn't change the gap in r²SCAN on this structure, and so is taken not to change HSE06's."], "on_the_method": {"known_error": "In our tests on crystals other than halides to which it gave 4 to 6 eV, HSE06 missed 14 measured band gaps by 0.4 eV on average, nearly always too narrow, and 28 edges of absorption by as much, either way."}}, "run_times": {"this_property": ["HSE06 single point with band energies (13 atoms, 32 k-points, bands at 4 k-points): 46 s on 16 vCPUs (AMD EPYC).", "r²SCAN+SOC single point with band energies (13 atoms, 60 k-points, with a search for the band edges): 83 s on 16 vCPUs (AMD EPYC).", "Together these used 34 vCPU-minutes.", "Of these, the runs added for a study of the band edges with spin–orbit coupling used 22 vCPU-minutes."]}}